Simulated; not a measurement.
{"formula": "Sc2Pt3CuSi4", "space_group": "P-4m2", "property": "orbital make-up of the electronic states", "method": {"name": "r²SCAN, with Löwdin's projections of the states", "program": "our DFT code", "known_error": "In our tests on 61 crystals, our DFT code and VASP agreed within 0.05 eV on a centre and 1 point on a share nine times in ten, but another choice of orbitals often changes a share by 10 to 60% of itself, and typically moves a centre by 0.1 eV, or by 0.3 for an early metal's d and 0.7 for a metal's p."}, "notes": ["Our DFT code projects the states on free atoms' orbitals, made orthogonal by Löwdin's method, and our own script averages over energy, so counts and shares are approximate.", "A shell's centre is the mean energy of the middle 80% of its filled states, over all its element's atoms, and its marks are the means around their 10% and 90% points. Its count includes its share of the bonds, so a formally empty shell has one too.", "Energies are from the Fermi level, and states are counted down to −12 eV, or −17 for Sc 3d and Si 3p. A shell may have gaps between its marks, so its centre is a mean and needn't be a level. Weight in a distant band can pull a mark far out, and the centre too.", "Densities of states are of both spins, and are converged to about 5%, except beside narrow peaks and in dips. Those at the Fermi level are averaged over about 0.1 eV, so beside a steep edge they take in its tail.", "The rest of the states lies in shells that aren't named, such as most elements' outer s, or in no orbital, as between the atoms. Most metals' empty p shells aren't projected on, so their neighbours' counts and shares take in part of that weight.", "The d shell of Sc is wide enough to take in part of the neighbours' states, so its weight in the filled states and at the Fermi level can be too high.", "These states are calculated without spin–orbit coupling, which would split Pt 5d."], "values": {"filled_shells": {"Sc 3d": {"electrons_per_atom": 1.8, "centre_eV": -2.13, "lower_mark_eV": -6.7, "upper_mark_eV": -0.3}, "Pt 5d": {"electrons_per_atom": 9.0, "centre_eV": -4.74, "lower_mark_eV": -6.8, "upper_mark_eV": -2.3}, "Cu 3d": {"electrons_per_atom": 9.7, "centre_eV": -3.62, "lower_mark_eV": -5.0, "upper_mark_eV": -2.4}, "Si 3p": {"electrons_per_atom": 3.0, "centre_eV": -4.26, "lower_mark_eV": -8.0, "upper_mark_eV": -0.8}}, "states_at_the_fermi_level_per_eV_per_atom": 0.44, "mean_states_per_eV_per_atom_in_ranges_from_the_fermi_level": {"−1.5 to 0 eV": 0.5, "−0.3 to 0 eV": 0.45, "0 to 0.3 eV": 0.38, "0 to 1.5 eV": 0.33}, "shares_at_the_fermi_level_percent": {"Sc 3d": 36, "Si 3p": 30, "Pt 5d": 16, "Cu 3d": 4, "the rest": 15}, "states_at_the_fermi_level_per_eV_per_atom_of_its_element": {"Sc 3d": 0.79, "Pt 5d": 0.23, "Cu 3d": 0.16, "Si 3p": 0.32}}, "structure": {"cell": {"a": 3.9, "c": 10.433}, "sites": [["Sc", "2g", 0, 0.5, 0.2306], ["Pt", "1a", 0, 0, 0], ["Pt", "2g", 0, 0.5, 0.6368], ["Cu", "1b", 0.5, 0.5, 0], ["Si", "1c", 0.5, 0.5, 0.5], ["Si", "1d", 0, 0, 0.5], ["Si", "2g", 0, 0.5, 0.8623]], "relaxed_in": "r²SCAN", "starting_structure": "a calculated one from the Alexandria database"}, "ground_state": {"method": "r²SCAN", "program": "our DFT code", "energy_above_hull_meV_per_atom": 2, "magnetic_order": "none"}, "notes_on_the_results": {"notes": ["Within 1.5 eV of the Fermi level the density of states, per eV and atom and averaged over about 0.1 eV, is highest (0.57) at −0.85 eV. Within 1.5 eV of the Fermi level it is lowest (0.22) at +0.60 eV."]}, "run_times": {"this_property": ["Our DFT code, r²SCAN single point with density of states (10 atoms, 324 k-points, 2,023-point k-mesh for the density of states): 22 s on 16 vCPUs (AMD EPYC)."]}}